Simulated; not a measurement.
{"material": "amorphous SiO₂/largely crystalline HfO₂ with an oxide layer of 75% Sc and 25% Al", "family": "dipole layers between amorphous silica and largely crystalline hafnia", "design": {"dopant": "Sc", "codopant": "Al", "share": 25}, "added_cations_1e14_per_cm2": {"Al": 1.81, "Sc": 5.44}, "method": "Learned potentials made this structure. NEP89 quenched the two films, and PET-MAD relaxed them, and then, with every mass set to 25 u, melted the middle of the stack at 5000 K, held it at 3200 K for 4.5 ps, cooled it to 1400 K in 9 ps and then to 100 K, and relaxed it. r²SCAN at 500 eV (PAW, Γ point, dipole correction) then relaxed it for up to 12 steps, towards 0.12 eV/Å. Atoms tagged 0 stayed where the potentials put them, and those tagged 2 moved as one body. The undoped stacks' and crystalline oxides' values were calculated beforehand in the DFT code, with the same PAW files. A threshold shift is the vacuum step of a blank, which is the same stack with a layer of HfO₂, less this stack's.", "check_against_measurements": "This method missed its check: for six elements, differences between mean shifts were 0.32 V off, where 0.25 was allowed and predicting no change gives 0.44. That supports a large change's direction, and not its size. The other quantities are unchecked. Measured with Al alone, in other stacks: +40 mV for each 10¹⁴/cm² (Suarez-Segovia et al., IEEE Electron Device Letters), and +0.12 V for 0.56 nm of its oxide (Zheng et al., IEEE Transactions on Electron Devices, 2022). Measured with Sc alone, in other stacks: −0.05 V for a whole film of its oxide, with fixed charge taken out (Adachi et al., ECS Transactions 11(4), 157, 2007).", "limits": "There is no silicon channel, gate metal or fixed charge, and the layer was put at the interface by hand. The potentials have no explicit long-range electrostatics. PET-MAD's energies favour large dipoles more than r²SCAN's do, so it probably exaggerates differences between layers. The slab's free faces can set its gap. The melt's height is fixed by an assumed volume for each oxide, which the added thickness mostly repeats.", "note": "This is one small glass. Its step scatters from glass to glass by 0.6 to 1.2 V, depending on the layer, so only the mean of many is a prediction. A state's shares are as the DFT code divides it among the atoms, and another division would give other shares.", "zero_of_the_shifts": "The blank only adds HfO₂ to HfO₂, which should shift nothing, yet its vacuum step lies 0.26 ± 0.05 V from that of the stack with no layer, for an unknown cause. So the zero of these shifts is unsure by about that much, and those from the blank were mostly more negative than the measured ones. This layer's mean shift is negative from the blank and positive from the stack with no layer, so the calculation doesn't show which way it moves a threshold.", "threshold_shift_of_all_cells_V": {"mean": -0.063, "standard_error": 0.067, "cells": 127, "mean_from_the_stack_with_no_layer": 0.198}, "r2SCAN": {"vacuum_step_hafnia_less_silica_eV": -1.673, "slab_gap_eV": 4.211, "highest_filled_state_shares": {"Si": 0.0, "O": 0.92, "Hf": 0.05, "Sc": 0.02, "Al": 0.0}, "lowest_empty_state_shares": {"Si": 0.0, "O": 0.4, "Hf": 0.6, "Sc": 0.01, "Al": 0.0}, "threshold_shift_V": 0.193, "largest_force_left_eV_per_angstrom": 0.093, "dopants": {"Al": {"effective_coordination_number": 4.12, "oxygen_bond_angstrom": 1.782, "share_of_its_oxygens_on_Si": 0.57, "share_of_its_oxygens_on_Hf": 0.29}, "Sc": {"effective_coordination_number": 5.33, "oxygen_bond_angstrom": 2.113, "share_of_its_oxygens_on_Si": 0.29, "share_of_its_oxygens_on_Hf": 0.83}}, "Si_O_Si_bridges": 40, "oxygens_on_one_Si": 16, "O_O_bonds": 0}, "structure_from_the_learned_potentials": {"cell_angstrom": [10.5, 10.5, 28.0], "elements": "Si O Si O O O O O O Si O O Si O O O Si O O O Si O O O Si O O O O O Si O Si Si Si Si Si Si O O O O O Si Si O O O Si O O Si O Si Si O O Si O Si O O O O Si O O O O O Si O O Hf O O O O O O O O Hf Hf O Hf O O Hf O O O O O O O O O Hf Hf Hf Hf Hf Hf Hf O Hf O O O O O Hf Hf Hf Hf O O O Hf O O O Hf O O O Hf O O O O O Hf Hf O O O O Hf O Hf O O O Sc O O O O O Sc O O Sc Sc Al O O Al Sc O O Sc", "tags": "00101001100001000111111100000101000011100011011011010110011001000110111021122122111211212121211222121211122111121121221122221122221212211212122111111111111111111111", "positions_angstrom": [[4.132, 8.754, 5.872], [2.688, 8.373, 5.17], [9.338, 1.479, 13.313], [7.721, 10.191, 6.233], [6.821, 9.922, 10.706], [3.812, 10.216, 6.48], [1.936, 1.716, 5.99], [1.759, 5.581, 12.633], [2.889, 0.085, 13.54], [5.612, 3.394, 6.584], [0.353, 2.418, 8.08], [10.269, 0.332, 6.586], [8.254, 7.881, 8.408], [9.358, 3.011, 10.256], [8.756, 3.938, 7.842], [3.432, 5.638, 8.29], [9.342, 2.672, 8.674], [3.93, 3.042, 9.994], [10.066, 2.921, 12.814], [4.496, 0.244, 10.156], [3.314, 1.417, 12.699], [5.41, 5.301, 10.02], [5.039, 1.383, 12.337], [1.408, 6.368, 9.956], [0.407, 1.832, 6.542], [3.043, 1.366, 8.26], [9.001, 9.326, 8.39], [4.945, 4.82, 6.161], [0.233, 7.231, 5.492], [0.572, 7.817, 12.034], [9.237, 6.753, 5.93], [10.162, 0.075, 13.386], [8.638, 3.799, 6.216], [2.546, 6.866, 8.915], [3.883, 5.871, 6.735], [1.753, 7.31, 6.018], [0.84, 6.325, 11.508], [5.455, 10.443, 11.46], [2.54, 1.392, 11.24], [9.83, 2.774, 5.715], [2.514, 5.866, 5.84], [5.71, 3.415, 8.188], [10.059, 5.309, 11.424], [3.098, 6.192, 13.374], [7.04, 8.724, 6.014], [2.851, 7.728, 13.807], [7.878, 4.181, 12.264], [8.46, 1.379, 8.196], [5.392, 3.701, 9.74], [7.851, 1.449, 12.72], [4.424, 7.41, 6.76], [7.343, 8.4, 11.052], [5.634, 8.903, 5.21], [4.777, 6.585, 10.776], [9.355, 3.891, 11.624], [9.16, 6.843, 7.553], [8.917, 5.226, 5.502], [3.47, 1.498, 9.846], [8.119, 7.52, 9.933], [3.354, 1.25, 6.691], [6.888, 8.104, 7.536], [8.078, 8.394, 12.446], [7.098, 3.296, 5.919], [4.581, 2.198, 6.18], [8.854, 0.055, 7.346], [3.211, 2.636, 13.723], [0.494, 3.075, 17.133], [1.863, 7.658, 7.637], [5.986, 7.521, 11.258], [3.727, 7.502, 9.886], [1.013, 1.712, 17.903], [8.114, 7.74, 5.267], [9.063, 1.708, 22.776], [4.344, 3.507, 15.134], [7.937, 5.106, 19.216], [6.254, 1.705, 22.826], [9.064, 5.21, 22.773], [8.045, 0.344, 16.875], [1.324, 3.456, 21.014], [3.819, 8.706, 22.777], [5.796, 7.221, 17.689], [0.287, 8.905, 19.095], [9.601, 10.162, 15.488], [10.358, 10.454, 22.402], [8.067, 3.474, 17.151], [4.075, 3.607, 18.567], [3.814, 1.712, 22.772], [5.603, 3.761, 16.908], [7.692, 1.707, 21.303], [5.076, 1.874, 18.74], [3.855, 6.955, 20.817], [5.765, 9.01, 15.488], [9.07, 8.708, 22.776], [6.41, 6.363, 14.109], [5.253, 5.165, 18.984], [3.811, 5.21, 22.777], [6.253, 5.206, 22.827], [3.849, 3.463, 20.817], [6.591, 8.238, 13.78], [5.108, 6.956, 22.402], [7.146, 8.722, 17.05], [2.443, 5.208, 21.301], [9.307, 3.477, 18.746], [6.809, 5.315, 17.625], [4.068, 6.89, 18.708], [6.574, 3.457, 21.013], [10.361, 6.957, 22.398], [10.417, 1.681, 19.114], [5.13, 1.478, 15.788], [7.856, 1.693, 19.132], [7.942, 8.762, 19.145], [9.1, 3.455, 20.819], [1.5, 5.266, 17.321], [9.333, 10.317, 18.72], [7.691, 5.207, 21.302], [4.035, 0.03, 18.574], [9.103, 10.455, 20.818], [1.005, 5.207, 22.824], [0.384, 7.01, 17.24], [6.623, 1.773, 17.377], [1.004, 1.706, 22.83], [6.26, 8.708, 22.828], [6.578, 10.456, 21.01], [5.104, 3.457, 22.4], [8.192, 6.708, 17.016], [6.389, 2.892, 10.669], [6.579, 6.958, 21.016], [5.111, 10.455, 22.401], [1.327, 10.457, 21.014], [3.854, 10.453, 20.819], [8.226, 8.652, 15.031], [9.104, 6.958, 20.816], [3.051, 3.822, 16.837], [2.446, 8.708, 21.302], [2.44, 1.707, 21.303], [2.477, 1.694, 18.685], [2.715, 5.169, 19.148], [1.33, 6.958, 21.008], [10.484, 5.098, 18.715], [10.354, 3.455, 22.403], [9.344, 1.744, 14.956], [7.696, 8.707, 21.304], [1.011, 8.705, 22.825], [3.101, 8.735, 19.116], [3.658, 5.256, 14.564], [4.276, 10.272, 15.172], [4.169, 6.07, 12.146], [9.321, 8.909, 17.148], [5.295, 9.5, 12.777], [2.815, 6.902, 17.206], [5.82, 10.111, 17.938], [9.535, 7.191, 18.748], [6.064, 3.57, 13.882], [0.55, 8.734, 15.198], [1.524, 8.689, 17.395], [1.4, 9.014, 13.353], [6.592, 2.652, 12.383], [8.695, 5.078, 14.767], [0.638, 5.267, 15.49], [7.255, 4.916, 13.779], [9.711, 6.933, 15.599], [3.15, 10.025, 16.824], [0.532, 0.367, 17.08], [10.013, 3.71, 15.165]]}, "structure_after_r2SCAN": {"cell_angstrom": [10.5, 10.5, 28.0], "elements": "Si O Si O O O O O O Si O O Si O O O Si O O O Si O O O Si O O O O O Si O Si Si Si Si Si Si O O O O O Si Si O O O Si O O Si O Si Si O O Si O Si O O O O Si O O O O O Si O O Hf O O O O O O O O Hf Hf O Hf O O Hf O O O O O O O O O Hf Hf Hf Hf Hf Hf Hf O Hf O O O O O Hf Hf Hf Hf O O O Hf O O O Hf O O O Hf O O O O O Hf Hf O O O O Hf O Hf O O O Sc O O O O O Sc O O Sc Sc Al O O Al Sc O O Sc", "tags": "00101001100001000111111100000101000011100011011011010110011001000110111021122122111211212121211222121211122111121121221122221122221212211212122111111111111111111111", "positions_angstrom": [[4.132, 8.754, 5.872], [2.688, 8.373, 5.17], [9.231, 1.465, 13.227], [7.721, 10.191, 6.233], [6.712, 9.924, 10.657], [3.812, 10.216, 6.48], [1.936, 1.716, 5.99], [1.669, 5.606, 12.61], [2.744, 0.105, 13.421], [5.612, 3.394, 6.584], [0.353, 2.418, 8.08], [10.269, 0.332, 6.586], [8.254, 7.881, 8.408], [9.306, 3.001, 10.243], [8.756, 3.938, 7.842], [3.432, 5.638, 8.29], [9.342, 2.672, 8.674], [3.885, 3.088, 9.975], [9.947, 2.886, 12.747], [4.403, 0.26, 10.13], [3.19, 1.446, 12.615], [5.426, 5.314, 10.008], [4.92, 1.404, 12.288], [1.406, 6.341, 9.938], [0.407, 1.832, 6.542], [3.043, 1.366, 8.26], [9.001, 9.326, 8.39], [4.945, 4.82, 6.161], [0.233, 7.231, 5.492], [0.475, 7.819, 11.928], [9.237, 6.753, 5.93], [10.066, 0.066, 13.294], [8.638, 3.799, 6.216], [2.546, 6.866, 8.915], [3.883, 5.871, 6.735], [1.753, 7.31, 6.018], [0.768, 6.313, 11.454], [5.358, 10.466, 11.416], [2.432, 1.449, 11.16], [9.83, 2.774, 5.715], [2.514, 5.866, 5.84], [5.71, 3.415, 8.188], [9.981, 5.307, 11.381], [3.021, 6.208, 13.313], [7.04, 8.724, 6.014], [2.798, 7.764, 13.704], [7.781, 4.186, 12.204], [8.46, 1.379, 8.196], [5.363, 3.715, 9.72], [7.727, 1.413, 12.67], [4.424, 7.41, 6.76], [7.278, 8.423, 11.013], [5.634, 8.903, 5.21], [4.749, 6.577, 10.758], [9.274, 3.894, 11.597], [9.16, 6.843, 7.553], [8.917, 5.226, 5.502], [3.416, 1.547, 9.823], [8.058, 7.524, 9.93], [3.354, 1.25, 6.691], [6.888, 8.104, 7.536], [8.001, 8.456, 12.418], [7.098, 3.296, 5.919], [4.581, 2.198, 6.18], [8.854, 0.055, 7.346], [3.071, 2.661, 13.635], [0.364, 3.039, 17.089], [1.863, 7.658, 7.637], [5.944, 7.521, 11.304], [3.725, 7.518, 9.871], [0.84, 1.655, 17.815], [8.114, 7.74, 5.267], [8.843, 1.687, 22.616], [4.205, 3.493, 15.041], [7.725, 5.019, 19.05], [6.034, 1.685, 22.666], [8.844, 5.19, 22.613], [7.893, 0.295, 16.751], [1.104, 3.436, 20.854], [3.599, 8.686, 22.617], [5.629, 7.206, 17.551], [0.136, 8.871, 18.971], [9.447, 10.108, 15.367], [10.138, 10.434, 22.242], [8.072, 3.484, 16.903], [3.929, 3.589, 18.461], [3.594, 1.692, 22.612], [5.521, 3.685, 16.813], [7.471, 1.687, 21.143], [4.872, 1.831, 18.61], [3.635, 6.935, 20.657], [5.618, 8.978, 15.376], [8.85, 8.688, 22.616], [6.178, 6.365, 14.002], [5.079, 5.165, 18.822], [3.591, 5.19, 22.617], [6.033, 5.185, 22.667], [3.629, 3.443, 20.657], [6.445, 8.221, 13.68], [4.888, 6.936, 22.242], [6.997, 8.694, 16.929], [2.223, 5.188, 21.141], [9.154, 3.448, 18.618], [6.636, 5.322, 17.469], [3.878, 6.869, 18.543], [6.354, 3.437, 20.853], [10.141, 6.936, 22.238], [10.232, 1.623, 19.016], [4.972, 1.439, 15.639], [7.649, 1.743, 18.964], [7.766, 8.75, 18.998], [8.88, 3.435, 20.659], [1.33, 5.219, 17.174], [9.188, 10.27, 18.591], [7.471, 5.187, 21.142], [3.843, 0.002, 18.416], [8.883, 10.435, 20.658], [0.784, 5.187, 22.664], [0.252, 6.979, 17.102], [6.421, 1.674, 17.247], [0.784, 1.685, 22.67], [6.04, 8.688, 22.668], [6.357, 10.436, 20.85], [4.883, 3.437, 22.24], [8.053, 6.699, 16.936], [6.334, 2.858, 10.634], [6.359, 6.938, 20.856], [4.891, 10.435, 22.241], [1.107, 10.437, 20.854], [3.634, 10.433, 20.659], [8.068, 8.605, 14.945], [8.884, 6.938, 20.656], [2.926, 3.779, 16.726], [2.226, 8.688, 21.142], [2.22, 1.687, 21.143], [2.29, 1.623, 18.595], [2.533, 5.149, 19.001], [1.11, 6.938, 20.848], [10.301, 5.09, 18.585], [10.134, 3.435, 22.243], [9.168, 1.685, 14.87], [7.476, 8.687, 21.144], [0.79, 8.685, 22.665], [2.912, 8.704, 18.944], [3.547, 5.271, 14.52], [4.138, 10.226, 15.001], [4.078, 6.024, 12.086], [9.198, 8.872, 17.029], [5.162, 9.536, 12.735], [2.671, 6.846, 17.023], [5.658, 10.128, 17.785], [9.404, 7.164, 18.605], [5.934, 3.57, 13.794], [0.413, 8.69, 15.076], [1.369, 8.655, 17.213], [1.284, 9.01, 13.246], [6.493, 2.63, 12.339], [8.443, 5.16, 14.682], [0.336, 5.151, 15.432], [7.063, 4.954, 13.649], [9.546, 6.867, 15.465], [2.995, 9.998, 16.66], [0.377, 0.333, 16.962], [9.534, 3.654, 15.348]]}, "run_times": ["melt and quench of 2 cells with the learned potential PET-MAD, 64 runs (164 atoms): 2,057 to 5,938 s each on 4 vCPUs (AMD EPYC, Intel Xeon).", "r²SCAN relaxation, 128 runs (164 atoms): 103 to 852 s each on 16 vCPUs (AMD EPYC, Intel Xeon).", "HSE06 single point, 4 runs (164 atoms): 403 to 654 s each on 16 vCPUs (AMD EPYC)."]}